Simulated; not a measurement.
{"what": "The passage of one Fe atom through monolayer 1T-HfS₂ with no defect.", "series": ["Metals through monolayer 1T-HfS₂ with no defect (the metal changes)", "Fe through openings in monolayer 1T-HfS₂ (the opening changes)", "Fe through sheets with no defect (the sheet changes)"], "method": "Plane-wave PAW DFT in our DFT code, with a smooth cutoff about 510 eV, Gaussian smearing of 0.01 eV, a dipole correction and a search for lower electronic states at each minimum and top. Structures, and every value that names no other method, are from r²SCAN+rVV10 on Γ alone, at its own lattice constant. The values of HSE06+rVV10, rev-vdW-DF2, RPBE are single points at those structures, and not their own minima or saddles. HSE06's rVV10 has our DFT code's own fitted damping. RPBE has no dispersion. Each value under energies includes the change that r²SCAN+rVV10 gave on a Γ-centred 3×3 k-mesh. The periodic cell is neutral, with one guest, and the sheet free-standing, with no substrate, metal film or field. Energies are static, with no zero-point or thermal terms, and with collinear spin and no spin–orbit coupling.", "search": "The learned potential PET-MAD-S 1.6 proposed the structures: it dropped the atom on up to ten spots of each face (or of one, where they're alike) and put it at 16 random places in the sheet, all within 2.4 Å of the cell's middle, and relaxed 14 ways through, of which 3 had their minima relaxed in DFT. The minima and tops given here were then relaxed in r²SCAN+rVV10, with every atom free and the cell fixed, the tops by a climbing elastic band. The atom was also dropped on any of the usual sites that those lacked in r²SCAN+rVV10 itself. The path is the lowest over all those hops, which may be joined through copies by symmetry. Hops that looked far lower than the highest weren't climbed. No path was tried on which the atom stays behind in place of one of the sheet's, so a lower route may exist.", "lab_check": "The barriers are unchecked, as we found no measured one for a metal's passage through a known opening. Against related measurements, mostly on supported sheets or bulk crystals, r²SCAN+rVV10 missed two of our marks. Taking a top under the free atom's energy plus 0.3 eV as passable, it gave 4 of 5 reported outcomes (3 of them inferred with DFT's help), but not the only one that was blocked, Au at bilayer silica. For K on graphene it gave a binding 46% (0.46 eV) stronger, and a height just over 7% lower, than those on graphite, against marks of 25% and 7%. It met our marks on 6 bond lengths in graphene's holes (1.2% off on average; 4 are EXAFS fits of N-doped carbon powders) and on adatoms' sites and magnetism (5 of 6 right, but not Co's site).", "known_errors": "The search can miss a lower path or minimum. A second one, with other random starts and twice the effort, moved 5 of 58 random cases' barriers by over 0.1 eV: one down by 0.4 eV (53%), and four up by 8 to 14%. Another learned potential led DFT to a barrier over 0.1 eV lower in 2 of 27 (by 4 to 5%), and to such a deeper minimum in 1 of 28 (by 7% of its binding). Cells about twice as large moved 10 barriers by 0.05 eV on average (1.5% of their mean, but 45% of the smallest), and their binding energies by up to 7%, though the cases that depend most on the k-mesh weren't among them. In 4 cases VASP, on the same structures, differed by up to 0.02 eV in the barrier (at most 8%) and up to 0.13 eV in the binding energy (29% of that one).", "definitions": "A minimum counts if the guest has pulled none of the sheet's atoms from its place, or else only where no other was found. A landing is the lowest such one that an atom dropped from that side relaxed into, which can lie within the sheet, or at which the proposed paths stopped at over 1.9 Å from the middle on that side, if the way from there has the same top. A barrier is the path's top over that landing, so it leaves out the energy to get away again afterwards. The binding energy is the free atom's and the empty sheet's, less that of the deepest minimum that counts, which needn't lie on the path. A height is over the sheet's middle plane, as that lies about the atom. The solid metal is bcc Fe.", "doubts": ["Some of these results are doubtful; see the notes after them."], "empty_sheet": {"cell": "Hf16S32", "unstrained_lattice_constant_A": 3.633, "faces_are_alike": true, "widest_straight_channel_radius_to_the_nuclei_A": 1.21, "cell_moment_muB": {"r²SCAN+rVV10": 0.0, "HSE06+rVV10": 0.0, "rev-vdW-DF2": 0.0, "RPBE": 0.0}, "highest_filled_and_lowest_empty_level_from_the_upper_vacuum_eV": {"r²SCAN+rVV10": [-6.69, -5.09], "HSE06+rVV10": [-7.04, -4.94]}}, "free_atom_moment_muB": {"r²SCAN+rVV10": 4.0, "HSE06+rVV10": 4.0, "rev-vdW-DF2": 4.0, "RPBE": 4.0}, "energies": {"barrier_from_above_eV": {"r²SCAN+rVV10": 3.21, "HSE06+rVV10": 3.12, "rev-vdW-DF2": 2.92, "RPBE": 2.95}, "binding_energy_eV": {"r²SCAN+rVV10": 3.61, "HSE06+rVV10": 2.69, "rev-vdW-DF2": 3.91, "RPBE": 3.21}, "top_over_the_free_atom_eV": {"r²SCAN+rVV10": -0.39, "HSE06+rVV10": 0.44, "rev-vdW-DF2": -0.99, "RPBE": -0.26}, "deepest_minimum_over_the_solid_metal_eV": {"r²SCAN+rVV10": 1.28}, "top_over_the_solid_metal_eV": {"r²SCAN+rVV10": 4.49}}, "agreement": {"barrier_from_above": "The 4 functionals span 0.29 eV (9% of r²SCAN+rVV10's value), and agree on the sign.", "binding_energy": "The 4 functionals span 1.22 eV (34% of r²SCAN+rVV10's value), and agree on the sign.", "top_over_the_free_atom": "The 4 functionals span 1.43 eV (367% of r²SCAN+rVV10's value), and differ in sign."}, "rates": {"about": "log₁₀ of the passages a second of an atom at the upper landing, by Arrhenius's law with an assumed, and not calculated, attempt frequency of 10¹³ per second. It leaves out getting away on the far side, and the atom's leaving by easier ways.", "at_100_C": {"r²SCAN+rVV10": -30.4, "HSE06+rVV10": -29.1, "rev-vdW-DF2": -26.4, "RPBE": -26.8, "spread_in_decades": 3.9}, "at_400_C": {"r²SCAN+rVV10": -11.0, "HSE06+rVV10": -10.4, "rev-vdW-DF2": -8.9, "RPBE": -9.1, "spread_in_decades": 2.2}}, "landing_from_above": {"height_A": 1.99, "nearest_neighbours_A": {"S": [2.22, 2.22, 2.22], "Hf": [2.86, 2.86, 2.86]}, "guest_hirshfeld_moment_muB": 2.54, "guest_bader_charge_e": 0.6, "largest_move_of_a_sheet_atom_A": 0.09, "cell_moment_muB": {"r²SCAN+rVV10": 2.0, "HSE06+rVV10": 2.0, "rev-vdW-DF2": 2.0, "RPBE": 2.0}, "highest_filled_and_lowest_empty_level_from_the_upper_vacuum_eV": {"r²SCAN+rVV10": [-5.79, -4.83], "HSE06+rVV10": [-5.68, -4.65]}}, "top_of_the_path": {"height_A": -0.0, "nearest_neighbours_A": {"S": [2.25, 2.25], "Hf": [2.5, 2.5, 2.99, 2.99]}, "guest_hirshfeld_moment_muB": 2.57, "guest_bader_charge_e": 0.46, "sheet_bonds_opened": ["Hf–S from 2.54 to 4.01 Å", "Hf–S from 2.54 to 4.01 Å"], "largest_move_of_a_sheet_atom_A": 1.0, "cell_moment_muB": {"r²SCAN+rVV10": 2.0, "HSE06+rVV10": 2.0, "rev-vdW-DF2": 2.0, "RPBE": 2.0}, "highest_filled_and_lowest_empty_level_from_the_upper_vacuum_eV": {"r²SCAN+rVV10": [-5.35, -5.06], "HSE06+rVV10": [-5.36, -4.91]}, "energy_of_bending_the_sheet_alone_eV": 2.87}, "path": {"about": "From above to below, in r²SCAN+rVV10, without the finer mesh. Energies count from the landing from above, and the images' include the smearing's entropy.", "steps": [{"minimum_eV": 0.0, "height_A": 1.99, "nearest_neighbours_A": {"S": [2.22, 2.22, 2.22], "Hf": [2.86, 2.86, 2.86]}}, {"hop": "climbed", "top_eV": 2.95, "images_height_A": [1.99, 1.34, 1.16, 0.73, -0.0, -0.74, -1.14, -1.35, -1.99], "images_eV": [0.0, 0.62, 1.04, 2.16, 2.95, 2.14, 1.11, 0.62, 0.0], "images_cell_moment_muB": [2.0, 2.0, 2.0, 2.0, 2.0, 2.0, 2.0, 2.0, 2.0]}, {"minimum_eV": 0.0, "height_A": -1.99, "nearest_neighbours_A": {"S": [2.22, 2.22, 2.22], "Hf": [2.86, 2.86, 2.86]}}], "higher_paths_tops_eV": [2.97, 2.97]}, "structures": {"about": "Cartesian positions in Å, from r²SCAN+rVV10, of the guest and of 24 of the sheet's atoms about its way.", "cell": [[14.533, 0.0, 0.0], [-7.267, 12.586, 0.0], [0.0, 0.0, 17.0]], "empty": ["Hf -0.91 1.57 0.00", "S 0.91 0.52 1.44", "S -0.91 -0.52 -1.44", "S -0.91 3.67 1.44", "S -2.72 2.62 -1.44", "Hf 0.91 -1.57 0.00", "S 2.73 -2.62 1.44", "S 0.91 -3.67 -1.44", "Hf 2.72 1.57 0.00", "S 4.54 0.53 1.44", "S 2.73 -0.52 -1.44", "Hf 0.91 4.72 0.00", "S 2.72 3.67 1.44", "S 0.91 2.62 -1.44", "Hf 4.54 -1.57 0.00", "S 4.54 2.62 -1.44", "S -4.54 -2.62 1.44", "Hf -4.54 1.57 0.00", "S -2.73 0.53 1.44", "S -4.54 -0.52 -1.44", "Hf -0.91 -4.72 0.00", "Hf -2.72 -1.57 0.00", "S -0.91 -2.62 1.44", "S -2.72 -3.67 -1.44"], "landing_from_above": ["Fe -0.91 -0.52 1.97", "Hf -0.91 1.54 -0.01", "S 0.97 0.56 1.49", "S -0.91 -0.52 -1.51", "S -0.91 3.65 1.44", "S -2.72 2.62 -1.44", "Hf 0.88 -1.56 -0.01", "S 2.70 -2.61 1.44", "S 0.91 -3.67 -1.44", "Hf 2.74 1.58 -0.05", "S 4.54 0.53 1.43", "S 2.72 -0.53 -1.44", "Hf 0.91 4.71 0.01", "S 2.73 3.66 1.43", "S 0.90 2.62 -1.44", "Hf 4.54 -1.57 0.01", "S 4.54 2.62 -1.45", "S -4.52 -2.61 1.44", "Hf -4.55 1.58 -0.05", "S -2.79 0.56 1.49", "S -4.54 -0.53 -1.44", "Hf -0.91 -4.73 -0.05", "Hf -2.70 -1.56 -0.01", "S -0.91 -2.69 1.49", "S -2.73 -3.67 -1.44"], "top_of_the_path": ["Fe 0.00 0.00 0.00", "Hf -1.11 2.09 0.84", "S 0.81 0.79 1.95", "S -0.81 -0.79 -1.95", "S -0.96 4.19 1.91", "S -2.60 2.66 -1.09", "Hf 1.11 -2.08 -0.83", "S 2.60 -2.65 1.09", "S 0.96 -4.19 -1.91", "Hf 2.55 1.52 0.34", "S 4.52 0.40 1.50", "S 2.76 -0.35 -1.49", "Hf 0.93 4.83 0.17", "S 2.73 3.75 1.61", "S 0.63 2.52 -0.98", "Hf 4.55 -1.58 -0.10", "S 4.41 2.58 -1.27", "S -4.41 -2.58 1.27", "Hf -4.55 1.58 0.10", "S -2.75 0.35 1.49", "S -4.52 -0.40 -1.50", "Hf -0.93 -4.83 -0.18", "Hf -2.55 -1.53 -0.34", "S -0.64 -2.53 0.98", "S -2.73 -3.75 -1.61"]}, "notes_on_the_results": {"doubts": ["The finer k-mesh moved r²SCAN+rVV10's barrier from 2.94 to 3.21 eV, so it probably depends on the cell's size too."]}, "run_times": ["relaxation with r²SCAN+rVV10 in our DFT code (3 atoms): 8 s on 8 vCPUs (AMD EPYC).", "starting structures, relaxed by the learned potential PET-MAD-S 1.6 (48 atoms): 26 s on 4 vCPUs (AMD EPYC).", "r²SCAN+rVV10 relaxations in our DFT code, with searches for lower electronic states, 11 runs (48 to 49 atoms): 41 to 514 s each on 16 vCPUs (AMD EPYC, Intel Xeon).", "a search for resting places and paths, by the learned potential PET-MAD-S 1.6 (49 atoms): 625 s on 8 vCPUs (Intel Xeon).", "r²SCAN+rVV10 climbing elastic band in our DFT code, with a search for lower electronic states at its top, 3 runs (49 atoms): 1,525 to 2,062 s each on 16 vCPUs (AMD EPYC, AMD EPYC 9755, Intel Xeon).", "single points in our DFT code, with searches for lower electronic states, by r²SCAN+rVV10, rev-vdW-DF2, RPBE, 4 runs (1 to 49 atoms): 210 to 858 s each on 16 vCPUs (AMD EPYC, Intel Xeon).", "HSE06+rVV10 single point in our DFT code, started from r²SCAN+rVV10's, with searches for lower electronic states, 2 runs (49 atoms): 988 to 2,035 s each on 16 vCPUs (Intel Xeon).", "single points in our DFT code, with searches for lower electronic states, by r²SCAN+rVV10 (48 atoms): 69 s on 16 vCPUs (AMD EPYC).", "HSE06+rVV10 single point in our DFT code, started from r²SCAN+rVV10's, with searches for lower electronic states, 2 runs (1 to 48 atoms): 28 to 36 s each on one H200.", "r²SCAN+rVV10 relaxation of the solid metal in our DFT code (1 atoms): 9 s on 8 vCPUs (AMD EPYC)."]}